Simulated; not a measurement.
{"formula": "ScAl7N8", "space_group": "Cm", "property": "a dopant's or impurity's charge states, levels and formation energy", "of": {"defect": "interstitial Cl"}, "series": ["Guests between the atoms in ScAl7N8 (Cm)", "Cl between the atoms in different crystals"], "results": {"r²SCAN": {"method": {"name": "r²SCAN supercell at one k-point, searched from several starting structures in PBEsol, with more supplied afterwards, corrected for its size, and set against HSE06's band edges, with the energies of the states that are stable or nearly so from a larger supercell of 128 atoms", "program": "VASP 6.6.1 for the supercells and the alignment of the band edges, and our DFT code for the host's permittivities, gap in HSE06 and competing phases, with our own scripts for the search, the relaxations and the size correction", "known_error": "As it's run here, against 10 measured levels of interstitials (all in Si or Ge), this method was 0.08 eV off on average, or 7% of the gap (18% at worst), where guessing mid-gap is 27% off. Any that it didn't find in the gap (2) count as at its edge. That passed our mark. The tests of the method as it's run here weren't blind: the calculation, and our rules for which values count, were refined after results on those cases had been seen, though nothing was fitted to them. Formation energies were checked only for 8 interstitial 3d metals in Si, and were 0.43 eV (16%) from measured ones on average, and mostly too low.", "formation_energies": "They are VASP's, all raised by 0.01 eV, which is our DFT code's difference from it on single points at a charge of +1, each with its own elements. That is because VASP's PAW files here are lighter. At a charge of +4 the shifted energy still lies about 0.15 eV above our DFT code's."}, "values": {"host_band_gap_in_HSE06_eV": 5.35, "stable_charges": [3, 2, 1, -1], "further_charges_may_be_stable": true, "transition_levels": [{"charges": "+3/+2", "above_valence_band_eV": 1.12, "below_conduction_band_eV": 4.22}, {"charges": "+2/+1", "above_valence_band_eV": 1.4, "below_conduction_band_eV": 3.94}, {"charges": "+1/-1", "above_valence_band_eV": 3.15, "below_conduction_band_eV": 2.19}], "formation_energy_with_fermi_level_at_valence_band_top_eV": {"+3": 1.94, "+2": 3.06, "+1": 4.47, "0": 7.72, "-1": 10.78, "-2": 16.6}, "formation_energy_with_fermi_level_in_mid_gap_eV": 7.14, "growth_for_these_energies": {"favours_the_defect": "most", "chemical_potentials_from_elements_at_0_K_eV": {"Cl": -2.15}, "in_equilibrium_with": ["the phases into which the crystal would decompose, in its place", "N₂ gas at 1000 K and 1 bar", "solid ScN from the Materials Project", "solid ScCl₃ from the Materials Project"]}, "unpaired_electrons": {"+3": 2, "+2": 1, "+1": 0, "-1": 0}, "capture_of_a_carrier": {"charge_before": -1, "captures": "hole", "zero_phonon_line_eV": 3.06, "relaxation_energy_eV": 0.91, "mean_phonon_energy_meV": 65, "huang_rhys_factor": 14.0, "classical_barrier_to_nonradiative_capture_eV": 1.26, "emission_peak_if_radiative_eV": 2.14, "emission_width_at_300_K_eV": 0.62}}, "bader_charges": {"method": "Bader's partition of r²SCAN's density in our DFT code, on VASP's structures and spins, in units of e. They are usually much smaller than formal charges.", "by_the_cell's_charge": {"+4": {"guest": -0.97, "nearest_neighbours": [{"element": "Al", "count": 4, "mean_charge": 2.51, "in_the_perfect_crystal": 2.5}, {"element": "N", "count": 1, "mean_charge": -0.47, "in_the_perfect_crystal": -2.49}]}, "+3": {"guest": -0.97, "nearest_neighbours": [{"element": "Al", "count": 4, "mean_charge": 2.5, "in_the_perfect_crystal": 2.5}, {"element": "N", "count": 1, "mean_charge": -0.69, "in_the_perfect_crystal": -2.49}]}, "+2": {"guest": -0.98, "nearest_neighbours": [{"element": "Al", "count": 4, "mean_charge": 2.5, "in_the_perfect_crystal": 2.5}, {"element": "N", "count": 1, "mean_charge": -0.97, "in_the_perfect_crystal": -2.49}]}, "+1": {"guest": -0.34, "nearest_neighbours": [{"element": "N", "count": 1, "mean_charge": -1.55, "in_the_perfect_crystal": -2.49}]}, "−1": {"guest": -0.99, "nearest_neighbours": [{"element": "Sc", "count": 1, "mean_charge": 1.87, "in_the_perfect_crystal": 1.87}, {"element": "Al", "count": 4, "mean_charge": 2.5, "in_the_perfect_crystal": 2.5}, {"element": "N", "count": 2, "mean_charge": -2.36, "in_the_perfect_crystal": -2.5}]}}}, "second_code": {"method": "Our DFT code repeated the stable states in r²SCAN as single points on VASP's structures and spins, with its own PAW files and its own energies of the elements. It then searched each for a lower electronic state, with the spin free and the atoms held. The structures, the band edges, any change in a larger supercell and any hydrogen-like estimate are taken from the first calculation, so those aren't checked.", "levels_above_valence_band": {"(+3/+2)": {"VASP_eV": 1.12, "dft_eV": 1.13, "difference_as_percent_of_the_gap": 0.2}, "(+2/+1)": {"VASP_eV": 1.4, "dft_eV": 1.5, "difference_as_percent_of_the_gap": 1.8}, "(+1/−1)": {"VASP_eV": 3.15, "dft_eV": 3.13, "difference_as_percent_of_the_gap": -0.4}}, "formation_energy_from_the_elements_in_mid_gap": {"VASP_eV": 4.97, "dft_eV": 4.99, "difference_as_percent": 0.3}, "search_by_charge": {"+4": "It found no state more than 0.05 eV lower.", "+3": "It found no state more than 0.05 eV lower.", "+2": "It found no state more than 0.05 eV lower.", "+1": "It found no state more than 0.05 eV lower.", "−1": "It found no state more than 0.05 eV lower."}}, "g0w0": {"method": "Our DFT code ran G₀W₀ from r²SCAN, without spin–orbit coupling, on the host's own cell, with a k-mesh of 3×3×3, and on the defect's closed shells, with the supercell's 64 sites and one k-point. A closed shell's quasiparticle gives the level with the atoms held, and our own code corrects that for the cell's size, taking its charge as a point. VASP's energy of the relaxation that follows is added where an electron leaves, and subtracted where one arrives. A level that takes several electrons at once is the mean of its steps. These levels weren't converged in the cell's size or checked against measurements, and a d or f level can depend strongly on the functional from which G₀W₀ starts.", "host's_gap_eV": 5.98, "levels": {"(+2/+1)": {"r²SCAN's_level_as_percent_of_HSE06's_gap": 26, "no_value_in_G₀W₀": "Some of the charge went to a band."}, "(+1/−1)": {"r²SCAN's_level_as_percent_of_HSE06's_gap": 59, "G₀W₀'s_level_above_its_valence_band_eV": 3.4, "as_percent_of_its_gap": 57, "steps": [{"from_charge": 1, "to_charge": 0, "G₀W₀'s_level_with_the_atoms_held_eV": 5.54, "r²SCAN's_relaxation_energy_in_the_first_supercell_eV": 2.11, "change_in_a_larger_supercell_eV": 0.2}, {"from_charge": -1, "to_charge": 0, "G₀W₀'s_level_with_the_atoms_held_eV": 1.93, "r²SCAN's_relaxation_energy_in_the_first_supercell_eV": 0.94, "change_in_a_larger_supercell_eV": 0.3}]}}}}, "HSE06": {"method": {"name": "HSE06 supercell at one k-point, with the atoms relaxed from where r²SCAN left them after a search in PBEsol, and from the structures that were supplied afterwards, and corrected for its size, with r²SCAN's changes of energy in a larger supercell of 128 atoms", "program": "Our DFT code, after the semilocal runs in VASP 6.6.1, with our own scripts for the search, the relaxations and the size correction", "known_error": "As it's run here, against 9 measured levels of interstitials (all in Si or Ge), this method was 0.13 eV off on average, or 12% of the gap (28% at worst), where guessing mid-gap is 26% off. Any that it didn't find in the gap (2) count as at its edge. That missed our pass mark, since it lacked over a fifth of the levels. It gave no value for 1 more. The tests of the method as it's run here weren't blind: the calculation, and our rules for which values count, were refined after results on those cases had been seen, though nothing was fitted to them."}, "values": {"host_band_gap_eV": 5.35, "stable_charges": [3, 2, 1, -1], "further_charges_may_be_stable": true, "transition_levels": [{"charges": "+3/+2", "above_valence_band_eV": 1.03, "below_conduction_band_eV": 4.32}, {"charges": "+2/+1", "above_valence_band_eV": 1.48, "below_conduction_band_eV": 3.87}, {"charges": "+1/-1", "above_valence_band_eV": 3.1, "below_conduction_band_eV": 2.25}]}}, "DD-RSH-CAM": {"method": {"name": "DD-RSH-CAM supercell at one k-point, with the atoms relaxed from where r²SCAN left them after a search in PBEsol, and from the structures that were supplied afterwards, and corrected for its size, with r²SCAN's changes of energy in a larger supercell of 128 atoms", "program": "Our DFT code, after the semilocal runs in VASP 6.6.1, with our own scripts for the search, the relaxations and the size correction", "known_error": "As it's run here, against 9 measured levels of interstitials (all in Si or Ge), this method was 0.23 eV off on average, or 20% of the gap (54% at worst), and mostly too high, where guessing mid-gap is 26% off. Any that it didn't find in the gap (2) count as at its edge. That missed our pass mark, since it lacked over a fifth of the levels. It gave no value for 1 more. The tests of the method as it's run here weren't blind: the calculation, and our rules for which values count, were refined after results on those cases had been seen, though nothing was fitted to them."}, "values": {"host_band_gap_eV": 6.0, "stable_charges": null, "transition_levels": [{"charges": "+4/+3", "above_valence_band_eV": null, "below_conduction_band_eV": null}, {"charges": "+3/+2", "above_valence_band_eV": 1.61, "below_conduction_band_eV": 4.39}, {"charges": "+2/+1", "above_valence_band_eV": 2.12, "below_conduction_band_eV": 3.89}, {"charges": "+1/-1", "above_valence_band_eV": 3.68, "below_conduction_band_eV": 2.33}]}}}, "agreement": "The functionals r²SCAN and HSE06 agree that this defect can turn positive (a donor level) or negative (an acceptor level), and that it is stable at a charge of +3, +2, +1 and −1. A level counts here however deep it is, and needn't dope the crystal. Further charges may be stable in each. The defect has no settled list of charges in DD-RSH-CAM. Of the levels that can be compared, (+2/+1) differs most: r²SCAN, HSE06 and DD-RSH-CAM put it 26%, 28% and 35% of the way up their gaps, and differ by 9% of the gap. Levels that aren't settled in DD-RSH-CAM are left out of this comparison, and may differ more. These results aren't independent: they share the structures that were supplied, the hybrids otherwise start from r²SCAN's structures and spins, or from each other's, and try no other charge, and r²SCAN takes HSE06's band edges.", "formation_energy_from_the_elements_in_mid_gap": {"about": "The guest comes from its element at 0 K, and any atom that it replaces returns to its own, so no compound limits their chemical potentials. The Fermi level is in the middle of HSE06's gap, and each method has its own lowest charge there. The elements have r²SCAN's structures and magnetic orders in each method, but for weak moments and moves worth under 0.05 eV, and any change that r²SCAN found in a larger supercell is added in each. Unless it's noted otherwise, the r²SCAN and rev-vdW-DF2 values are VASP's, shifted by our DFT code's difference from it on single points in r²SCAN. The HSE06 value comes from the same code and supercells as its levels, with no dispersion forces. The rev-vdW-DF2 value comes from single points in VASP on r²SCAN's structures and spins, at each charge within 0.5 eV of the lowest in r²SCAN. HSE06's and rev-vdW-DF2's formation energies haven't been checked against measurements.", "r²SCAN": {"program": "VASP, shifted towards our DFT code", "charge": 1, "energy_eV": 4.99}, "HSE06": {"program": "our DFT code", "charge": 1, "energy_eV": 5.01, "by_charge_with_fermi_level_at_valence_band_top_eV": {"+3": -0.16, "+2": 0.86, "+1": 2.34, "−1": 8.54}}, "rev-vdW-DF2": {"program": "VASP, shifted towards our DFT code", "charge": 1, "energy_eV": 4.98}, "agreement": {"on_the_sign": "they agree", "spread_eV": 0.03, "spread_as_percent_of_the_mean_size": 1}}, "explaining_quantities": {"about": "These are for the first supercell, and the charges that came out stable, except those whose energy is only an estimate. Each functional relaxes from the last one's structure, and stops once it's predicted to gain under 8 meV more (16 in r²SCAN, after its first step), so distances may be a few hundredths of an Å off its own minimum, or still the last one's. One k-point can split bonds that should be equal, by as much as 6% for a soft centre in a narrow gap, and so a splitting of that size doesn't show a real distortion. A guest's move off its site may be false too. Orbitals are Kohn–Sham ones at the supercell's one k-point, which misses the band edges, and count from that functional's own valence-band top with no correction for the cell's charge, so they aren't transition levels. The nearest atoms needn't all be bonded.", "host_band_edges_on_r²SCAN's_structure_with_the_mean_potentials_aligned": {"r²SCAN": {"valence_band_top_eV": 0.0, "conduction_band_bottom_eV": 4.67}, "HSE06": {"valence_band_top_eV": -0.62, "conduction_band_bottom_eV": 4.72}}, "host_static_permittivity_in_r²SCAN_principal_values": [8.4, 8.5, 10.1], "r²SCAN": {"moments_and_shares": "within VASP's atomic spheres", "by_charge": {"+4": {"is_settled": false, "nearest_atoms_Å": {"Al": [2.27, 2.31, 2.31, 2.47], "N": [2.64]}, "largest_move_of_a_host_atom_Å": 2.31, "the_cell's_moment_μB": 1, "moment_on_the_guest_μB": 0.01, "highest_filled_orbital": {"eV": 0.28, "percent_on_the_guest": 1}, "lowest_empty_orbital": {"eV": 0.9, "percent_on_the_guest": 0}}, "+3": {"nearest_atoms_Å": {"Al": [2.29, 2.31, 2.31, 2.45], "N": [2.62]}, "largest_move_of_a_host_atom_Å": 2.26, "the_cell's_moment_μB": 2, "moment_on_the_guest_μB": 0.0, "highest_filled_orbital": {"eV": 0.37, "percent_on_the_guest": 0}, "lowest_empty_orbital": {"eV": 1.64, "percent_on_the_guest": 1}}, "+2": {"nearest_atoms_Å": {"Al": [2.32, 2.33, 2.33, 2.44], "N": [2.6]}, "largest_move_of_a_host_atom_Å": 2.26, "the_cell's_moment_μB": 1, "moment_on_the_guest_μB": 0.0, "highest_filled_orbital": {"eV": 0.72, "percent_on_the_guest": 1}, "lowest_empty_orbital": {"eV": 2.31, "percent_on_the_guest": 0}}, "+1": {"nearest_atoms_Å": {"N": [1.68, 2.42], "Al": [2.23, 2.28]}, "largest_move_of_a_host_atom_Å": 0.95, "the_cell's_moment_μB": 0, "highest_filled_orbital": {"eV": -0.01, "percent_on_the_guest": 8}, "lowest_empty_orbital": {"eV": 4.32, "percent_on_the_guest": 24}}, "-1": {"nearest_atoms_Å": {"Al": [2.1, 2.39, 2.41, 2.55], "N": [2.31, 2.52, 2.56], "Sc": [2.44]}, "largest_move_of_a_host_atom_Å": 1.02, "the_cell's_moment_μB": 0, "highest_filled_orbital": {"eV": 1.49, "percent_on_the_guest": 19}, "lowest_empty_orbital": {"eV": 5.11, "percent_on_the_guest": 0}}}}, "HSE06": {"moments_and_shares": "Hirshfeld's and Voronoi's, in our DFT code", "by_charge": {"+3": {"nearest_atoms_Å": {"Al": [2.29, 2.32, 2.32, 2.46], "N": [2.62]}, "largest_move_of_a_host_atom_Å": 2.26, "the_cell's_moment_μB": 2, "moment_on_the_guest_μB": 0.01, "highest_filled_orbital": {"eV": 0.33, "percent_on_the_guest": 0}, "lowest_empty_orbital": {"eV": 2.71, "percent_on_the_guest": 1}}, "+2": {"nearest_atoms_Å": {"Al": [2.33, 2.33, 2.33, 2.44], "N": [2.6]}, "largest_move_of_a_host_atom_Å": 2.26, "the_cell's_moment_μB": 1, "moment_on_the_guest_μB": 0.01, "highest_filled_orbital": {"eV": 0.67, "percent_on_the_guest": 1}, "lowest_empty_orbital": {"eV": 3.33, "percent_on_the_guest": 1}}, "+1": {"nearest_atoms_Å": {"N": [1.66, 2.43], "Al": [2.25, 2.3]}, "largest_move_of_a_host_atom_Å": 0.95, "the_cell's_moment_μB": 0, "highest_filled_orbital": {"eV": -0.02, "percent_on_the_guest": 9}, "lowest_empty_orbital": {"eV": 5.45, "percent_on_the_guest": 22}}, "-1": {"nearest_atoms_Å": {"Al": [2.11, 2.39, 2.42, 2.55], "N": [2.32, 2.52, 2.56], "Sc": [2.43]}, "largest_move_of_a_host_atom_Å": 1.02, "the_cell's_moment_μB": 0, "highest_filled_orbital": {"eV": 1.43, "percent_on_the_guest": 18}, "lowest_empty_orbital": {"eV": 5.96, "percent_on_the_guest": 1}}}}, "DD-RSH-CAM": {"moments_and_shares": "Hirshfeld's and Voronoi's, in our DFT code", "by_charge": {"+4": {"is_settled": false, "nearest_atoms_Å": {"Al": [2.28, 2.31, 2.32, 2.51], "N": [2.62]}, "largest_move_of_a_host_atom_Å": 2.33, "the_cell's_moment_μB": 1, "moment_on_the_guest_μB": 0.0, "highest_filled_orbital": {"eV": 0.03, "percent_on_the_guest": 0}, "lowest_empty_orbital": {"eV": 3.28, "percent_on_the_guest": 2}}, "+3": {"is_settled": false, "nearest_atoms_Å": {"Al": [2.29, 2.33, 2.33, 2.47], "N": [2.62]}, "largest_move_of_a_host_atom_Å": 2.27, "the_cell's_moment_μB": 2, "moment_on_the_guest_μB": 0.01, "highest_filled_orbital": {"eV": 0.16, "percent_on_the_guest": 0}, "lowest_empty_orbital": {"eV": 3.81, "percent_on_the_guest": 1}}, "+2": {"is_settled": false, "nearest_atoms_Å": {"Al": [2.33, 2.34, 2.34, 2.45], "N": [2.6]}, "largest_move_of_a_host_atom_Å": 2.26, "the_cell's_moment_μB": 1, "moment_on_the_guest_μB": 0.0, "highest_filled_orbital": {"eV": 0.69, "percent_on_the_guest": 1}, "lowest_empty_orbital": {"eV": 4.49, "percent_on_the_guest": 2}}, "+1": {"is_settled": false, "nearest_atoms_Å": {"N": [1.65, 2.46], "Al": [2.24, 2.32]}, "largest_move_of_a_host_atom_Å": 0.94, "the_cell's_moment_μB": 0, "highest_filled_orbital": {"eV": -0.04, "percent_on_the_guest": 9}, "lowest_empty_orbital": {"eV": 6.48, "percent_on_the_guest": 19}}, "-1": {"is_settled": false, "nearest_atoms_Å": {"Al": [2.11, 2.39, 2.42, 2.55], "N": [2.32, 2.51, 2.56], "Sc": [2.43]}, "largest_move_of_a_host_atom_Å": 1.02, "the_cell's_moment_μB": 0, "highest_filled_orbital": {"eV": 1.42, "percent_on_the_guest": 19}, "lowest_empty_orbital": {"eV": 6.91, "percent_on_the_guest": 0}}}}}, "structure": {"host": {"relaxed_in": "r²SCAN", "relaxed_by": "our DFT code", "cell": {"a": 10.037, "b": 6.322, "c": 7.426, "beta": 132.42}, "sites": [["Sc", "2a", 0, 0, 0], ["Al", "2a", 0.0914, 0, 0.6677], ["Al", "2a", 0.5068, 0, 0.0055], ["Al", "2a", 0.5827, 0, 0.6645], ["Al", "4b", 0.2545, 0.253, 0.5017], ["Al", "4b", 0.3413, 0.2476, 0.1728], ["N", "2a", 0.2063, 0, 1.0004], ["N", "2a", 0.2828, 0, 0.6684], ["N", "2a", 0.7005, 0, 0.0034], ["N", "2a", 0.7621, 0, 0.6476], ["N", "4b", 0.0329, 0.2643, 0.1804], ["N", "4b", 0.4455, 0.2523, 0.5034]], "starting_structure": "an ordered model of a disordered alloy, made by putting other elements into a structure from the Materials Project or the Crystallography Open Database and relaxing it with the learned potential PET-OMat"}, "defect_in_r²SCAN": {"supercell_vectors_Å": [[-5.012, 6.322, 5.48], [5.012, 6.322, -5.48], [-5.026, 6.322, -5.484]], "the_16_nearest_atoms_from_the_guest_by_charge_Å": {"+4, not settled": [["Al", -0.04, -0.01, -2.27], ["Al", 0.96, -1.89, 0.91], ["Al", 0.95, 1.9, 0.91], ["Al", -2.46, 0.0, -0.17], ["N", 1.87, 0.01, -1.86], ["N", -2.41, 1.56, 0.78], ["N", -2.41, -1.56, 0.78], ["N", 0.19, -1.59, 2.56], ["N", 0.18, 1.59, 2.56], ["N", -2.17, 0.0, -2.12], ["N", 0.33, -3.17, -0.24], ["N", 0.33, 3.17, -0.24], ["N", 2.77, -1.64, 0.73], ["N", 2.76, 1.65, 0.74], ["Al", -1.72, -1.54, 2.51], ["Al", -1.73, 1.54, 2.51]], "+3": [["Al", 0.12, 0.0, -2.29], ["Al", 0.98, -1.89, 0.89], ["Al", 0.98, 1.89, 0.89], ["Al", -2.44, 0.0, -0.2], ["N", 1.93, 0.0, -1.77], ["N", -2.39, 1.55, 0.78], ["N", -2.39, -1.55, 0.78], ["N", 0.22, 1.59, 2.55], ["N", 0.22, -1.59, 2.55], ["N", -2.17, 0.0, -2.13], ["N", 0.36, 3.16, -0.26], ["N", 0.36, -3.17, -0.26], ["N", 2.79, 1.66, 0.75], ["N", 2.79, -1.66, 0.75], ["Al", -1.7, 1.55, 2.5], ["Al", -1.7, -1.56, 2.5]], "+2": [["Al", 0.4, 0.0, -2.29], ["Al", 1.01, 1.88, 0.93], ["Al", 1.01, -1.88, 0.93], ["Al", -2.43, 0.0, -0.16], ["N", 2.07, 0.0, -1.58], ["N", -2.36, 1.55, 0.83], ["N", -2.35, -1.55, 0.84], ["N", 0.24, -1.59, 2.6], ["N", 0.24, 1.59, 2.6], ["N", -2.25, 0.0, -2.07], ["N", 0.39, -3.17, -0.2], ["N", 0.39, 3.17, -0.2], ["N", 2.82, 1.69, 0.84], ["N", 2.82, -1.69, 0.84], ["N", 0.13, 1.66, -2.99], ["N", 0.13, -1.65, -2.99]], "+1": [["N", 1.41, 0.0, 0.92], ["Al", 1.35, 0.0, -1.78], ["Al", -2.21, 0.0, 0.55], ["N", -1.97, 0.0, -1.4], ["Al", 1.48, -1.73, 1.61], ["Al", 1.48, 1.73, 1.61], ["N", 0.65, -1.62, -2.34], ["N", 0.65, 1.63, -2.34], ["N", -2.07, -1.53, 1.55], ["N", -2.07, 1.53, 1.55], ["Al", -1.3, -1.6, -2.28], ["Al", -1.3, 1.6, -2.28], ["N", 0.83, -3.1, 0.52], ["N", 0.83, 3.1, 0.52], ["Sc", -1.27, -3.07, 0.52], ["Sc", -1.27, 3.07, 0.52]], "-1": [["Al", -1.89, 0.78, 0.45], ["N", 2.04, 0.97, 0.49], ["Al", 1.84, -0.72, 1.34], ["Al", 1.77, 0.84, -1.41], ["Sc", -0.88, -2.22, 0.48], ["N", -1.74, 0.9, -1.58], ["Al", -0.9, -0.71, -2.28], ["N", -1.87, -0.77, 1.57], ["N", 1.29, -2.33, 0.42], ["N", 1.1, -0.75, -2.37], ["N", -1.55, -2.29, -1.46], ["Al", 1.7, -2.32, -1.41], ["N", -1.67, 2.33, 1.43], ["N", 1.03, -0.71, 3.1], ["Al", -0.93, -0.73, 3.15], ["Al", 1.89, 2.51, 1.42]]}}}, "notes": {"on all the methods": ["Charges from +5 to −3 were calculated, in a supercell of 64 atoms whose images lie 9.8 Å apart. There, at one mean-value k-point, away from Γ, VASP relaxed 231 defect structures with PBEsol, and then, with r²SCAN, the best at each charge that the defect held. A relaxation stops, often at its first step in the second functional, once it is predicted to gain under 4 meV more in the first or 8 meV in the second (16 after its first step), and that gain is counted. One that runs out of steps may have up to 50 meV left. The size correction (after Kumagai and Oba) uses a static permittivity of 8.4 to 10.1 by axis. Of the structures in PBEsol, 96 began from random places, at charges of +5, +4, +3, +2, +1, 0, −1 and −2, and 29 of these came to no usable end. Where PBEsol left other forms near the best there, the lowest few were relaxed in r²SCAN too. Last, 17 in PBEsol began from the best structure of a nearby charge, which led to a lower state at a charge of +1. That stage, with its finds carried to nearby charges, lowered the first supercell's own state by 0.92 eV at +1. Since the first supercell's size can decide between close structures, one more of them, at a charge of −1, was relaxed in r²SCAN in a larger one too. No clearly lower state came of that. After all that, three more structures were supplied, since other runs of ours suggested a lower state or a further stable charge. At +4, +3 and +2 there were three that we had reached by relaxations, at this charge or others, from a structure that our searches by DFT had found for another guest in this crystal. Each was relaxed in r²SCAN in the first supercell and, if it was sound there, in the larger one, which decides. That lowered r²SCAN's own state by 0.65 eV at +4, 0.61 eV at +3 and 0.32 eV at +2. Each form that we had reached so was also tried in PBEsol at any nearby charge where it seemed promising, and only the best were supplied.", "But for what was supplied, only its likeliest places and some random ones were calculated, so a lower one may have been missed.", "A guest that takes a host atom's site, and leaves that atom between the others, can count as this defect too, but the search often misses such forms. The values aren't compared with those of the two as separate defects, which may cost less.", "Only the nearest neighbours are listed, so longer bonds may be left out.", "Every value leaves out spin–orbit coupling, which in r²SCAN hardly changes the host's gap.", "The host was relaxed with its symmetry kept. On a coarser k-mesh that both codes took, VASP's gap with the supercell's PAW files differs from our DFT code's in HSE06 by −0.011 eV (−0.2%), and in DD-RSH-CAM by −0.051 eV (−0.8%). The conduction-band bottom is set by our DFT code's gap, so depths below it from VASP's cells would change by as much against VASP's own.", "DD-RSH-CAM's share of exact exchange comes from the electronic permittivity in r²SCAN, and wasn't made self-consistent. Fitted to the screening in the random-phase approximation on r²SCAN's bands, its inverse range is 1.42 Å⁻¹.", "The search can still miss a lower structure. In 91 settled defects of a random sample, twelve further random starting structures at each charge that they held lowered the least energy at some Fermi level by over 0.1 eV in 11, in r²SCAN's first supercell. The median of those falls was 0.4 eV (17% of the gap), and the largest 1.9 eV. Counting unstable charges too, 27 of 424 states fell by over 0.1 eV. This record's values include no such further random structures.", "To scale any error here, 0.1 eV is 1.9% of this crystal's gap in HSE06. The tests and other runs of ours that the methods' notes cite mostly used earlier builds of the programs."], "on r²SCAN": ["Aligned by the mean electrostatic potential, HSE06's valence-band top lies 0.62 eV below r²SCAN's, and its conduction-band bottom 0.05 eV above r²SCAN's, whose gap is 4.67 eV with the supercell's settings. Unless it is said below, a deep level stays put while those edges move, so its depth changes by that edge's shift.", "With r²SCAN, VASP also relaxed the states that are stable or nearly so in a larger supercell, of 128 atoms whose images lie 11.9 Å apart, and corrected them likewise. That changed their energies by −0.12 eV at +5, +0.01 eV at +4, +0.03 eV at +3, +0.23 eV at +2, +0.07 eV at +1, +0.27 eV at 0 and +0.57 eV at −1. The results include those changes, while the structures are the first cell's. Any other charge takes the change of the nearest one that was repeated. Counting from the valence-band top, the first cell alone gave (+4/+3) at 0.09 eV; (+3/+2) at 0.92 eV; (+2/+1) at 1.56 eV; (+1/−1) at 2.91 eV. Not all of that is settled. A still larger cell might move (+3/+2), (+2/+1) and (+1/−1) by up to as much again, either way.", "The level (+1/−1) takes more than one electron at once, but there the charge 0 lies 0.10 eV higher, so near that a negative U isn't shown.", "At a charge of −1, it has 4 Al at 2.10 to 2.55 Å, 2 N at 2.31 to 2.52 Å and 1 Sc at 2.44 Å, and one Al atom has moved 1.0 Å away from it. At a charge of +1, it has 1 N at 1.68 Å, and one Al atom has moved 0.9 Å away from it. At a charge of +2, with one unpaired electron and 57% of the atoms' spin on one N, it has 4 Al at 2.32 to 2.44 Å and 1 N at 2.60 Å, and one N atom has moved 2.3 Å away from it, and two N have formed a bond of 1.37 Å. At a charge of +3, with two unpaired electrons and 75% of the atoms' spin on two N, it has 4 Al at 2.29 to 2.45 Å and 1 N at 2.62 Å, and one N atom has moved 2.3 Å away from it, and two N have formed a bond of 1.28 Å. At a charge of +4, with one unpaired electron and 73% of the atoms' spin on two N, it has 4 Al at 2.27 to 2.47 Å and 1 N at 2.64 Å, and one N atom has moved 2.3 Å away from it, and two N have formed a bond of 1.21 Å.", "These energies put the crystal 84 meV per atom above its competing phases of other formulas, so it is taken as level with them, which narrows the chemical potentials' range or fixes them. From its element at 0 K, whatever else that would form, it costs 2.15 eV less.", "At a charge of −1 the defect can capture a hole from the valence-band top, which frees 3.06 eV. The atoms then move, by 1.8 amu^½ Å in mass-weighted distance, and give 0.91 eV to phonons, so the emission peaks at 2.14 eV. That relaxation includes its change of −0.03 eV from the first supercell to the larger one in r²SCAN, since that cell changed the two charges' energies unequally. Of the first supercell's 0.94 eV, 0.23 eV is the correction for the cell's size, mostly for the ions' polarisation beyond it. The motion and its forces are only those within the cell. By the forces that set off that motion, the phonons' mean energy is 65 meV, and so the Huang–Rhys factor is 14. That makes the band 0.57 eV wide at half its height in the cold, and 0.62 eV at 300 K. The two states' parabolas cross 1.3 eV up, which is the classical barrier to capture without light. Any error in HSE06's gap passes into these energies. This capture is at the level (0/−1), 3.06 eV above the valence-band top and 2.29 eV below the conduction-band bottom. That isn't among the levels above, since the state at a charge of 0 misses being stable by 0.10 eV where it comes nearest. In that state, with one unpaired electron and 75% of the atoms' spin on one N and one Cl, it has 1 N at 2.07 Å and 3 Al at 2.13 to 2.42 Å, and one Al atom has moved 1.0 Å away from it. Stiff modes rule the phonons' mean energy, so the Huang–Rhys factor is a lower bound. The hole is taken from its band's edge, though by this method it first traps itself in this crystal, by 0.40 eV, which would lower the zero-phonon line by as much. In our tests of an earlier version of this method in GaN, emission peaks were 0.15 to 0.9 eV too low, or 4 to 26% of its gap.", "At a charge of +4, but for the move of the valence-band top to HSE06's, holes are bound hardly more deeply than in the perfect crystal, if at all, and may lie on the host. So that charge isn't counted. Whether a charge more positive than +3 is stable isn't known, since that turns on an energy that this method can't give.", "These numbers aren't settled, and are only for information. With the Fermi level at the valence-band top, the formation energy came out at 2.64 eV at a charge of +5 and 1.83 eV at +4. Counted from the valence-band top, the runs put the level (+4/+3) at 0.11 eV.", "With the Fermi level at the valence-band top, the formation energy is 22.56 eV at a charge of −3. By these runs that charge is never stable, and in a larger cell the defect may not keep it.", "Cl₂ and N₂ are taken as no richer than at 1000 K and 1 bar, and all else is at 0 K. No growth is in equilibrium with so unstable a crystal. ", "The size correction reaches 2.7 eV in the first supercell, so the energy at a charge of +3 is less sure. HSE06 often makes so wide a gap too narrow, by a few tenths of an eV or, in the widest, by over 2 eV, so levels may lie further from one edge or both than is given, and one just inside the true gap may be missed. The edges' error also passes into the formation energies of charged states, and of those with a shallow or localised carrier.", "The chemical potentials rest on energies at 0 K in r²SCAN, by our DFT code, of the elements, the host and any competing phases, each relaxed within its symmetry and searched for lower magnetic states in small cells. Those phases were picked from lists of known and predicted crystals by earlier calculations and learned potentials' estimates, so one may have been missed. Unmeasured cells that seem to be only the host with a little of the guest weren't counted.", "At a charge of +4, +3 and +2 it has in effect taken one N's site in the first supercell, so the atom without a site is the host's.", "At a charge of −1 the larger supercell changed the energy by far more than is usual, so the two cells may have relaxed to different structures, and the energies and levels there are less sure."], "on HSE06": ["Our DFT code then relaxed the perfect cell and 13 of the defect's structures in HSE06, on the same lattice. The perfect cell's atoms moved by up to 0.01 Å, which gained 0.01 eV, and the defect's structures were given the same moves beforehand. The valence-band top and the gap of 5.35 eV are HSE06's by our DFT code for the crystal's own cell, whose atoms were relaxed likewise, but on a k-mesh and with its symmetry kept. That hardly changed the gap.", "The study in r²SCAN has these doubts. At a charge of +4, but for the move of the valence-band top to HSE06's, holes are bound hardly more deeply than in the perfect crystal, if at all, and may lie on the host. So that charge isn't counted. Whether a charge more positive than +3 is stable isn't known, since that turns on an energy that this method can't give. The hybrid started only from what was supplied, and from that study's structures, so a level beside a charge of +4 isn't settled here either.", "At each structure's end our DFT code searched for a lower electronic state, with the net spin free. The atoms were held in that search, so it can miss a state that is lower only once they have moved. For the states that count it found none more than 0.03 eV lower.", "Last, this hybrid relaxed the defect straight from each supplied structure. At +4, +3 and +2 that gave the state that counts, whose gain on relaxing is from there.", "With r²SCAN, VASP also relaxed the states that are stable or nearly so in a larger supercell, of 128 atoms whose images lie 11.9 Å apart, and corrected them likewise. That changed their energies by −0.12 eV at +5, +0.01 eV at +4, +0.03 eV at +3, +0.23 eV at +2, +0.07 eV at +1, +0.27 eV at 0 and +0.57 eV at −1. HSE06 wasn't run in that cell, and its energies at those charges are given the same changes. A still larger cell might move a level by up to as much again, either way. Any other charge takes the change of the nearest one that was repeated.", "As the Fermi level rises through the gap, the defect's charge goes from +3 to +2, then +1, then −1. (+3/+2) lies 1.03 eV above the valence-band top and 4.32 eV below the conduction-band bottom. (+2/+1) lies 1.48 eV above the valence-band top and 3.87 eV below the conduction-band bottom. (+1/−1) lies 3.10 eV above the valence-band top and 2.25 eV below the conduction-band bottom. It takes more than one electron at once (negative U), and there the charge 0 lies 0.21 eV higher.", "Counting from the valence-band top, the study from r²SCAN's energies, in the same gap, has (+4/+3) at 0.11 eV; (+3/+2) at 1.12 eV; (+2/+1) at 1.40 eV; (+1/−1) at 3.16 eV. Not all of that study's levels are settled.", "At a charge of −1, it has 4 Al at 2.11 to 2.55 Å, 3 N at 2.32 to 2.56 Å and 1 Sc at 2.43 Å, and one Al atom has moved 1.0 Å away from it. At a charge of +1, it has 1 N at 1.66 Å, and one Al atom has moved 0.9 Å away from it. At a charge of +2, with one unpaired electron and 76% of the atoms' spin on two N, it has 4 Al at 2.33 to 2.44 Å and 1 N at 2.60 Å, and one N atom has moved 2.3 Å away from it, and two N have formed a bond of 1.36 Å. At a charge of +3, with two unpaired electrons and 71% of the atoms' spin on two N, it has 4 Al at 2.29 to 2.46 Å and 1 N at 2.62 Å, and one N atom has moved 2.3 Å away from it, and two N have formed a bond of 1.26 Å.", "The defect's own relaxation in HSE06 gained 0.11 eV at +5, 0.16 eV at +4, 0.02 eV at +3, 0.02 eV at +2, 0.02 eV at +1, 0.01 eV at 0, 0.01 eV at −1, 0.02 eV at −2 and 0.01 eV at −3.", "The following capture's numbers are only for information, and aren't settled, since one of its two states isn't counted as stable. At a charge of −1 the defect can capture a hole from the valence-band top, which frees 2.88 eV. The atoms then move, by 1.9 amu^½ Å in mass-weighted distance, and give 1.04 eV to phonons, so the emission peaks at 1.84 eV. Of that relaxation, 0.23 eV is the correction for the cell's size, mostly for the ions' polarisation beyond it. The motion and its forces are only those within the cell. By the forces that set off that motion, the phonons' mean energy is 68 meV, and so the Huang–Rhys factor is 15. That makes the band 0.63 eV wide at half its height in the cold, and 0.67 eV at 300 K. The two states' parabolas cross 0.81 eV up, which is the classical barrier to capture without light. Any error in HSE06's gap passes into these energies. This capture is at the level (0/−1), 2.88 eV above the valence-band top and 2.46 eV below the conduction-band bottom. That isn't among the levels above, since the state at a charge of 0 misses being stable by 0.21 eV where it comes nearest. In that state, with one unpaired electron and 72% of the atoms' spin on one N and one Cl, it has 1 N at 2.06 Å and 3 Al at 2.15 to 2.43 Å, and one Al atom has moved 1.0 Å away from it.", "HSE06 often makes so wide a gap too narrow, by a few tenths of an eV or, in the widest, by over 2 eV, so levels may lie further from one edge or both than is given, and one just inside the true gap may be missed.", "The search can miss holes that are trapped on separate anions, and the hybrid was given a further start for them only where its notes say so, on one choice of atoms. So a state with several holes may lie lower than any here, by some tenths of an eV or more, which would move or add levels on the valence band's side.", "At a charge of +3 and +2 it has in effect taken one N's site in the first supercell, so the atom without a site is the host's.", "At a charge of −1 the larger supercell changed the energy by far more than is usual, so the two cells may have relaxed to different structures, and the energies and levels there are less sure. The capture's numbers may then be far off, since its energy includes that change, and its relaxation is the first cell's."], "on DD-RSH-CAM": ["Our DFT code then relaxed the perfect cell and 14 of the defect's structures in DD-RSH-CAM, on the same lattice. The perfect cell's atoms moved by up to 0.01 Å, which gained 0.01 eV, and the defect's structures were given the same moves beforehand. The valence-band top and the gap of 6.00 eV are DD-RSH-CAM's by our DFT code for the crystal's own cell, whose atoms were relaxed likewise, but on a k-mesh and with its symmetry kept. That hardly changed the gap. DD-RSH-CAM's share of exact exchange falls from 100% at short range to 22% at long range, which is the inverse of the crystal's electronic permittivity, and is half way between at 0.3 Å.", "The study in r²SCAN has these doubts. At a charge of +4, but for the move of the valence-band top to HSE06's, holes are bound hardly more deeply than in the perfect crystal, if at all, and may lie on the host. So that charge isn't counted. Whether a charge more positive than +3 is stable isn't known, since that turns on an energy that this method can't give. The hybrid started only from what was supplied, and from that study's structures, so a level beside a charge of +4 isn't settled here either.", "At each structure's end our DFT code searched for a lower electronic state, with the net spin free. The atoms were held in that search, so it can miss a state that is lower only once they have moved. For the states that count it found none more than 0.03 eV lower.", "Last, this hybrid relaxed the defect straight from each supplied structure. At +4, +3 and +2 that gave the state that counts, whose gain on relaxing is from there.", "With r²SCAN, VASP also relaxed the states that are stable or nearly so in a larger supercell, of 128 atoms whose images lie 11.9 Å apart, and corrected them likewise. That changed their energies by −0.12 eV at +5, +0.01 eV at +4, +0.03 eV at +3, +0.23 eV at +2, +0.07 eV at +1, +0.27 eV at 0 and +0.57 eV at −1. DD-RSH-CAM wasn't run in that cell, and its energies at those charges are given the same changes. A still larger cell might move a level by up to as much again, either way. Any other charge takes the change of the nearest one that was repeated.", "As the Fermi level rises through the gap, the defect's charge seems to go from +4 to +3, then +2, then +1, then −1. (+4/+3) isn't settled, and came out 0.41 eV above the valence-band top and 5.60 eV below the conduction-band bottom. (+3/+2) lies 1.61 eV above the valence-band top and 4.39 eV below the conduction-band bottom. (+2/+1) lies 2.12 eV above the valence-band top and 3.89 eV below the conduction-band bottom. (+1/−1) lies 3.68 eV above the valence-band top and 2.33 eV below the conduction-band bottom. It takes more than one electron at once (negative U), and there the charge 0 lies 0.20 eV higher.", "Counting from the valence-band top, the study from r²SCAN's energies, in HSE06's gap of 5.3 eV, has (+4/+3) at 0.11 eV; (+3/+2) at 1.12 eV; (+2/+1) at 1.40 eV; (+1/−1) at 3.16 eV. That puts (+4/+3) 5.23 eV, (+3/+2) 4.22 eV, (+2/+1) 3.94 eV and (+1/−1) 2.19 eV below HSE06's conduction-band bottom. Not all of that study's levels are settled.", "At a charge of −1, it has 4 Al at 2.11 to 2.55 Å, 3 N at 2.32 to 2.56 Å and 1 Sc at 2.43 Å, and one Al atom has moved 1.0 Å away from it. At a charge of +1, it has 1 N at 1.65 Å, and one Al atom has moved 0.9 Å away from it. At a charge of +2, with one unpaired electron and 57% of the atoms' spin on one N, it has 4 Al at 2.33 to 2.45 Å and 1 N at 2.60 Å, and one N atom has moved 2.3 Å away from it, and two N have formed a bond of 1.35 Å. At a charge of +3, with two unpaired electrons and 74% of the atoms' spin on two N, it has 4 Al at 2.29 to 2.47 Å and 1 N at 2.62 Å, and one N atom has moved 2.3 Å away from it, and two N have formed a bond of 1.25 Å. At a charge of +4, with one unpaired electron and 74% of the atoms' spin on two N, it has 4 Al at 2.28 to 2.51 Å and 1 N at 2.62 Å, and one N atom has moved 2.3 Å away from it, and two N have formed a bond of 1.17 Å.", "At a charge of −3 it can rearrange, but the best such structure that was found misses being stable by 0.69 eV where it comes nearest: it has 4 Al at 2.22 to 2.69 Å, 3 N at 2.44 to 2.70 Å and 1 Sc at 2.70 Å, and one Al atom has moved 1.1 Å away from it.", "The defect's own relaxation in DD-RSH-CAM gained 0.22 eV at +5, 0.25 eV at +4, 0.04 eV at +3, 0.03 eV at +2, 0.03 eV at +1, 0.01 eV at 0, 0.01 eV at −1, 0.02 eV at −2 and 0.02 eV at −3.", "The following capture's numbers are only for information, and aren't settled, since one of its two states isn't counted as stable. At a charge of −1 the defect can capture a hole from the valence-band top, which frees 3.48 eV. The atoms then move, by 1.8 amu^½ Å in mass-weighted distance, and give 1.12 eV to phonons, so the emission peaks at 2.36 eV. Of that relaxation, 0.24 eV is the correction for the cell's size, mostly for the ions' polarisation beyond it. The motion and its forces are only those within the cell. By the forces that set off that motion, the phonons' mean energy is 71 meV, and so the Huang–Rhys factor is 16. That makes the band 0.67 eV wide at half its height in the cold, and 0.71 eV at 300 K. The two states' parabolas cross 1.2 eV up, which is the classical barrier to capture without light. Any error in DD-RSH-CAM's gap passes into these energies. This capture is at the level (0/−1), 3.48 eV above the valence-band top and 2.53 eV below the conduction-band bottom. That isn't among the levels above, since the state at a charge of 0 misses being stable by 0.20 eV where it comes nearest. In that state, with one unpaired electron and 75% of the atoms' spin on one N and one Cl, it has 1 N at 2.07 Å and 3 Al at 2.14 to 2.42 Å, and one Al atom has moved 1.0 Å away from it.", "The search can miss holes that are trapped on separate anions, and the hybrid was given a further start for them only where its notes say so, on one choice of atoms. So a state with several holes may lie lower than any here, by some tenths of an eV or more, which would move or add levels on the valence band's side.", "At a charge of +4, +3 and +2 it has in effect taken one N's site in the first supercell, so the atom without a site is the host's.", "At a charge of −1 the larger supercell changed the energy by far more than is usual, so the two cells may have relaxed to different structures, and the energies and levels there are less sure. The capture's numbers may then be far off, since its energy includes that change, and its relaxation is the first cell's."]}, "run_times": ["HSE06 single point, with a search for lower states, in our DFT code, 2 runs (64 to 65 atoms): 113 to 173 s each on 8 vCPUs (AMD EPYC, Intel Xeon).", "HSE06 relaxation, with a search for lower states, in our DFT code, 11 runs (64 to 65 atoms): 65 to 939 s each on 8 vCPUs (AMD EPYC, Intel Xeon).", "HSE06 band edges of the host in our DFT code (16 atoms): 15 s on 16 vCPUs (AMD EPYC).", "HSE06 relaxation of the host's own cell in our DFT code (16 atoms): 73 s on 8 vCPUs (Intel Xeon).", "HSE06 band edges of the host in our DFT code (16 atoms): 43 s on 8 vCPUs (AMD EPYC).", "DD-RSH-CAM single point, with a search for lower states, in our DFT code, 2 runs (64 to 65 atoms): 198 to 304 s each on 8 vCPUs (AMD EPYC, Intel Xeon).", "DD-RSH-CAM relaxation, with a search for lower states, in our DFT code, 12 runs (64 to 65 atoms): 95 to 2,624 s each on 8 vCPUs (AMD EPYC, Intel Xeon).", "DD-RSH-CAM band edges of the host in our DFT code (16 atoms): 23 s on 16 vCPUs (AMD EPYC).", "DD-RSH-CAM relaxation of the host's own cell in our DFT code (16 atoms): 127 s on 8 vCPUs (Intel Xeon).", "DD-RSH-CAM band edges of the host in our DFT code (16 atoms): 192 s on 8 vCPUs (Intel Xeon).", "HSE06 relaxation, with a search for lower states, in our DFT code, 3 runs (65 atoms): 16 to 27 s each on one H100.", "DD-RSH-CAM relaxation, with a search for lower states, in our DFT code, 3 runs (65 atoms): 25 to 40 s each on one H100.", "HSE06 single point of a reference in our DFT code (2 atoms): 6 s on 8 vCPUs (AMD EPYC).", "r²SCAN single point, with a search for lower states, in our DFT code, 6 runs (64 to 65 atoms): 20 to 110 s each on 8 vCPUs (AMD EPYC, AMD EPYC 9755, Intel Xeon).", "r²SCAN single point of a reference in our DFT code (2 atoms): 5 s on 8 vCPUs (AMD EPYC).", "G₀W₀ of the host in our DFT code (16 atoms): 19 s on 16 vCPUs (AMD EPYC).", "G₀W₀ of a doped supercell in our DFT code, 2 runs (65 atoms): 70 to 94 s each on 16 vCPUs (AMD EPYC)."]}